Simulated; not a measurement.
{"formula": "BaO2", "space_group": "I4/mmm", "property": "permittivity and refractive index", "units": {}, "notes": ["The starting structure is a measured one from the Crystallography Open Database, with 3 atoms in the primitive cell.", "A method without structure_from relaxed the crystal itself. Its time sums all of its runs on this crystal, with any search of magnetic orders. A method with structure_from starts from that ground state, whose runs its time leaves out, and so does one with relaxed_again_from, which then relaxes the crystal by its own method. Runs on elements and free atoms, which many crystals share, are mostly left out too. Machines differ, so like runs' times can differ severalfold. K-points are counted before symmetry."], "calculated": {"the local density approximation": [{"method": "LDA", "program": "our DFT code", "structure_from": "LDA", "calculation": "the dielectric response", "qualified_as": {"refractive index": "of the electrons alone, at long wavelengths", "birefringence": "of the electrons alone, at long wavelengths; in size"}, "values": {"static permittivity": 14.2, "electronic permittivity": 3.72, "refractive index": 1.93, "birefringence": 0.0829}, "details": {"static permittivity": "a mean over directions, with 14.8 along a and 12.9 along c of the calculated I4/mmm cell", "electronic permittivity": "a mean over directions, with 3.61 along a and 3.93 along c of the calculated I4/mmm cell", "refractive index": "a mean over directions, with 1.9 along a and 1.98 along c of the calculated I4/mmm cell"}, "vCPU_hours": 0.016, "longest_run": "Our DFT code, LDA DFPT Γ-point phonons, permittivity and Born charges with their ground state (3 atoms, 7×7×7 k-mesh): 14 s on 4 vCPUs (Intel Xeon)"}], "GGAs": [{"method": "BLYP", "program": "our DFT code", "structure_from": "BLYP", "calculation": "the dielectric response", "qualified_as": {"refractive index": "of the electrons alone, at long wavelengths", "birefringence": "of the electrons alone, at long wavelengths; in size"}, "values": {"static permittivity": 19.5, "electronic permittivity": 3.38, "refractive index": 1.84, "birefringence": 0.0603}, "details": {"static permittivity": "a mean over directions, with 19.3 along a and 19.9 along c of the calculated I4/mmm cell", "electronic permittivity": "a mean over directions, with 3.3 along a and 3.53 along c of the calculated I4/mmm cell", "refractive index": "a mean over directions, with 1.82 along a and 1.88 along c of the calculated I4/mmm cell"}, "vCPU_hours": 0.017, "longest_run": "Our DFT code, BLYP DFPT Γ-point phonons, permittivity and Born charges with their ground state (3 atoms, 245 k-points): 15 s on 4 vCPUs (Intel Xeon)"}, {"method": "PBE", "program": "our DFT code", "structure_from": "PBE", "calculation": "the dielectric response", "qualified_as": {"refractive index": "of the electrons alone, at long wavelengths", "birefringence": "of the electrons alone, at long wavelengths; in size"}, "values": {"static permittivity": 18.8, "electronic permittivity": 3.53, "refractive index": 1.88, "birefringence": 0.0495}, "details": {"static permittivity": "a mean over directions, with 19.2 along a and 18.1 along c of the calculated I4/mmm cell", "electronic permittivity": "a mean over directions, with 3.47 along a and 3.65 along c of the calculated I4/mmm cell", "refractive index": "a mean over directions, with 1.86 along a and 1.91 along c of the calculated I4/mmm cell"}, "vCPU_hours": 0.017, "longest_run": "Our DFT code, PBE DFPT Γ-point phonons, permittivity and Born charges with their ground state (3 atoms, 7×7×7 k-mesh): 15 s on 4 vCPUs (Intel Xeon)"}, {"method": "PBEsol", "program": "our DFT code", "structure_from": "PBEsol", "calculation": "the dielectric response", "qualified_as": {"refractive index": "of the electrons alone, at long wavelengths", "birefringence": "of the electrons alone, at long wavelengths; in size"}, "values": {"static permittivity": 16.1, "electronic permittivity": 3.67, "refractive index": 1.92, "birefringence": 0.0668}, "details": {"static permittivity": "a mean over directions, with 16.8 along a and 14.9 along c of the calculated I4/mmm cell", "electronic permittivity": "a mean over directions, with 3.59 along a and 3.84 along c of the calculated I4/mmm cell", "refractive index": "a mean over directions, with 1.89 along a and 1.96 along c of the calculated I4/mmm cell"}, "vCPU_hours": 0.017, "longest_run": "Our DFT code, PBEsol DFPT Γ-point phonons, permittivity and Born charges with their ground state (3 atoms, 7×7×7 k-mesh): 15 s on 4 vCPUs (Intel Xeon)"}, {"method": "revPBE", "program": "our DFT code", "structure_from": "revPBE", "calculation": "the dielectric response", "qualified_as": {"refractive index": "of the electrons alone, at long wavelengths", "birefringence": "of the electrons alone, at long wavelengths; in size"}, "values": {"static permittivity": 23.1, "electronic permittivity": 3.44, "refractive index": 1.86, "birefringence": 0.0235}, "details": {"static permittivity": "a mean over directions, with 22.9 along a and 23.5 along c of the calculated I4/mmm cell", "electronic permittivity": "a mean over directions, with 3.42 along a and 3.5 along c of the calculated I4/mmm cell", "refractive index": "a mean over directions, with 1.85 along a and 1.87 along c of the calculated I4/mmm cell"}, "vCPU_hours": 0.019, "longest_run": "Our DFT code, revPBE DFPT Γ-point phonons, permittivity and Born charges with their ground state (3 atoms, 245 k-points): 17 s on 4 vCPUs (Intel Xeon)"}, {"method": "RPBE", "program": "our DFT code", "structure_from": "RPBE", "calculation": "the dielectric response", "qualified_as": {"refractive index": "of the electrons alone, at long wavelengths", "birefringence": "of the electrons alone, at long wavelengths; in size"}, "values": {"static permittivity": 25.0, "electronic permittivity": 3.41, "refractive index": 1.85, "birefringence": 0.0123}, "details": {"static permittivity": "a mean over directions, with 24.5 along a and 26 along c of the calculated I4/mmm cell", "electronic permittivity": "a mean over directions, with 3.4 along a and 3.44 along c of the calculated I4/mmm cell", "refractive index": "a mean over directions, with 1.84 along a and 1.86 along c of the calculated I4/mmm cell"}, "vCPU_hours": 0.017, "longest_run": "Our DFT code, RPBE DFPT Γ-point phonons, permittivity and Born charges with their ground state (3 atoms, 245 k-points): 15 s on 4 vCPUs (Intel Xeon)"}], "GGAs with dispersion forces": [{"method": "PBE+D3", "program": "our DFT code", "structure_from": "PBE+D3", "calculation": "the dielectric response", "qualified_as": {"refractive index": "of the electrons alone, at long wavelengths", "birefringence": "of the electrons alone, at long wavelengths; in size"}, "values": {"static permittivity": 16.6, "electronic permittivity": 3.56, "refractive index": 1.89, "birefringence": 0.0627}, "details": {"static permittivity": "a mean over directions, with 17.2 along a and 15.5 along c of the calculated I4/mmm cell", "electronic permittivity": "a mean over directions, with 3.48 along a and 3.72 along c of the calculated I4/mmm cell", "refractive index": "a mean over directions, with 1.87 along a and 1.93 along c of the calculated I4/mmm cell"}, "vCPU_hours": 0.017, "longest_run": "Our DFT code, PBE+D3 DFPT Γ-point phonons, permittivity and Born charges with their ground state (3 atoms, 7×7×7 k-mesh): 15 s on 4 vCPUs (Intel Xeon)"}, {"method": "revPBE+D3", "program": "our DFT code", "structure_from": "revPBE+D3", "calculation": "the dielectric response", "qualified_as": {"refractive index": "of the electrons alone, at long wavelengths", "birefringence": "of the electrons alone, at long wavelengths; in size"}, "values": {"static permittivity": 17.6, "electronic permittivity": 3.52, "refractive index": 1.87, "birefringence": 0.0557}, "details": {"static permittivity": "a mean over directions, with 18.2 along a and 16.4 along c of the calculated I4/mmm cell", "electronic permittivity": "a mean over directions, with 3.45 along a and 3.65 along c of the calculated I4/mmm cell", "refractive index": "a mean over directions, with 1.86 along a and 1.91 along c of the calculated I4/mmm cell"}, "vCPU_hours": 0.017, "longest_run": "Our DFT code, revPBE+D3 DFPT Γ-point phonons, permittivity and Born charges with their ground state (3 atoms, 7×7×7 k-mesh): 15 s on 4 vCPUs (Intel Xeon)"}], "meta-GGAs": [{"method": "r²SCAN", "program": "our DFT code", "structure_from": "r²SCAN", "calculation": "the dielectric response", "qualified_as": {"refractive index": "of the electrons alone, at long wavelengths", "birefringence": "of the electrons alone, at long wavelengths; in size"}, "values": {"static permittivity": 14.0, "electronic permittivity": 3.36, "refractive index": 1.83, "birefringence": 0.0692}, "details": {"static permittivity": "a mean over directions, with 14.5 along a and 13 along c of the calculated I4/mmm cell", "electronic permittivity": "a mean over directions, with 3.27 along a and 3.53 along c of the calculated I4/mmm cell", "refractive index": "a mean over directions, with 1.81 along a and 1.88 along c of the calculated I4/mmm cell"}, "vCPU_hours": 0.047, "longest_run": "Our DFT code, r²SCAN DFPT Γ-point phonons, permittivity and Born charges with their ground state (3 atoms, 7×7×7 k-mesh): 42 s on 4 vCPUs (Intel Xeon)"}, {"method": "r²SCAN", "program": "VASP 6.6.1", "structure_from": "r²SCAN", "calculation": "the dielectric response", "qualified_as": {"refractive index": "of the electrons alone, at long wavelengths", "birefringence": "of the electrons alone, at long wavelengths; in size"}, "notes": ["VASP calculated the response to a field from finite fields, and the vibrations at Γ from displacements in r²SCAN, for the crystal as our DFT code relaxed it."], "values": {"static permittivity": 14.0, "electronic permittivity": 3.35, "refractive index": 1.83, "birefringence": 0.0681}, "details": {"static permittivity": "a mean over directions, with 14.5 along a and 13.1 along c of the calculated I4/mmm cell", "electronic permittivity": "a mean over directions, with 3.27 along a and 3.52 along c of the calculated I4/mmm cell", "refractive index": "a mean over directions, with 1.81 along a and 1.88 along c of the calculated I4/mmm cell"}}, {"method": "r²SCAN", "program": "our DFT code", "structure_from": "r²SCAN+rVV10", "calculation": "the dielectric response", "qualified_as": {"refractive index": "of the electrons alone, at long wavelengths", "birefringence": "of the electrons alone, at long wavelengths; in size"}, "values": {"electronic permittivity": 3.38, "refractive index": 1.84, "birefringence": 0.0768}, "details": {"electronic permittivity": "a mean over directions, with 3.28 along a and 3.57 along c of the calculated I4/mmm cell", "refractive index": "a mean over directions, with 1.81 along a and 1.89 along c of the calculated I4/mmm cell"}, "vCPU_hours": 0.11, "longest_run": "Our DFT code, r²SCAN+rVV10 finite-difference Γ-point phonons with their ground state (3 atoms, 7×7×7 k-mesh): 74 s on 4 vCPUs (Intel Xeon)", "time_is_shared_with": ["r²SCAN+rVV10"]}, {"method": "r²SCAN", "program": "our DFT code", "structure_from": "r²SCAN+D4", "calculation": "the dielectric response", "qualified_as": {"refractive index": "of the electrons alone, at long wavelengths", "birefringence": "of the electrons alone, at long wavelengths; in size"}, "values": {"electronic permittivity": 3.37, "refractive index": 1.84, "birefringence": 0.0727}, "details": {"electronic permittivity": "a mean over directions, with 3.28 along a and 3.55 along c of the calculated I4/mmm cell", "refractive index": "a mean over directions, with 1.81 along a and 1.88 along c of the calculated I4/mmm cell"}, "vCPU_hours": 0.058, "longest_run": "Our DFT code, r²SCAN+D4 finite-difference Γ-point phonons with their ground state (3 atoms, 7×7×7 k-mesh): 31 s on 4 vCPUs (Intel Xeon)", "time_is_shared_with": ["r²SCAN+D4"]}, {"method": "r²SCAN+D3", "program": "our DFT code", "structure_from": "r²SCAN+D3", "calculation": "the dielectric response", "qualified_as": {"refractive index": "of the electrons alone, at long wavelengths", "birefringence": "of the electrons alone, at long wavelengths; in size"}, "values": {"static permittivity": 13.4, "electronic permittivity": 3.37, "refractive index": 1.84, "birefringence": 0.0733}, "details": {"static permittivity": "a mean over directions, with 13.9 along a and 12.4 along c of the calculated I4/mmm cell", "electronic permittivity": "a mean over directions, with 3.28 along a and 3.55 along c of the calculated I4/mmm cell", "refractive index": "a mean over directions, with 1.81 along a and 1.88 along c of the calculated I4/mmm cell"}, "vCPU_hours": 0.044, "longest_run": "Our DFT code, r²SCAN+D3 DFPT Γ-point phonons, permittivity and Born charges with their ground state (3 atoms, 7×7×7 k-mesh): 40 s on 4 vCPUs (Intel Xeon)"}, {"method": "r²SCAN+D4", "program": "our DFT code", "structure_from": "r²SCAN+D4", "calculation": "the dielectric response", "values": {"static permittivity": 13.6}, "details": {"static permittivity": "a mean over directions, with 14.2 along a and 12.6 along c of the calculated I4/mmm cell"}, "vCPU_hours": 0.058, "longest_run": "Our DFT code, r²SCAN+D4 finite-difference Γ-point phonons with their ground state (3 atoms, 7×7×7 k-mesh): 31 s on 4 vCPUs (Intel Xeon)", "time_is_shared_with": ["r²SCAN"]}, {"method": "r²SCAN+rVV10", "program": "our DFT code", "structure_from": "r²SCAN+rVV10", "calculation": "the dielectric response", "values": {"static permittivity": 13.0}, "details": {"static permittivity": "a mean over directions, with 13.5 along a and 12 along c of the calculated I4/mmm cell"}, "vCPU_hours": 0.11, "longest_run": "Our DFT code, r²SCAN+rVV10 finite-difference Γ-point phonons with their ground state (3 atoms, 7×7×7 k-mesh): 74 s on 4 vCPUs (Intel Xeon)", "time_is_shared_with": ["r²SCAN"]}], "hybrid functionals": [{"method": "B3LYP", "program": "our DFT code", "structure_from": "B3LYP", "calculation": "the dielectric response", "qualified_as": {"refractive index": "of the electrons alone, at long wavelengths", "birefringence": "of the electrons alone, at long wavelengths; in size"}, "values": {"static permittivity": 15.9, "electronic permittivity": 3.13, "refractive index": 1.77, "birefringence": 0.0756}, "details": {"static permittivity": "a mean over directions, with 16.2 along a and 15.5 along c of the calculated I4/mmm cell", "electronic permittivity": "a mean over directions, with 3.04 along a and 3.31 along c of the calculated I4/mmm cell", "refractive index": "a mean over directions, with 1.74 along a and 1.82 along c of the calculated I4/mmm cell"}, "vCPU_hours": 0.64, "longest_run": "Our DFT code, B3LYP DFPT permittivity and Born charges with their ground state (3 atoms, 75 k-points): 74 s on 16 vCPUs (Intel Xeon)"}, {"method": "HSE06", "program": "our DFT code", "structure_from": "HSE06", "calculation": "the dielectric response", "qualified_as": {"refractive index": "of the electrons alone, at long wavelengths", "birefringence": "of the electrons alone, at long wavelengths; in size"}, "values": {"static permittivity": 15.8, "electronic permittivity": 3.21, "refractive index": 1.79, "birefringence": 0.0629}, "details": {"static permittivity": "a mean over directions, with 16.3 along a and 14.7 along c of the calculated I4/mmm cell", "electronic permittivity": "a mean over directions, with 3.14 along a and 3.36 along c of the calculated I4/mmm cell", "refractive index": "a mean over directions, with 1.77 along a and 1.83 along c of the calculated I4/mmm cell"}, "vCPU_hours": 1.0, "longest_run": "Our DFT code, HSE06 DFPT permittivity and Born charges with their ground state (3 atoms, 5×5×5 k-mesh, 6×6×6 k-mesh for the field's response in a reduced basis, 4×4×4 k-mesh for the exact exchange in that response): 1.9 min on 16 vCPUs (AMD EPYC)"}, {"method": "HSE06+D3", "program": "our DFT code", "structure_from": "HSE06+D3", "calculation": "the dielectric response", "qualified_as": {"refractive index": "of the electrons alone, at long wavelengths", "birefringence": "of the electrons alone, at long wavelengths; in size"}, "values": {"static permittivity": 13.6, "electronic permittivity": 3.27, "refractive index": 1.81, "birefringence": 0.0758}, "details": {"static permittivity": "a mean over directions, with 14.1 along a and 12.5 along c of the calculated I4/mmm cell", "electronic permittivity": "a mean over directions, with 3.17 along a and 3.45 along c of the calculated I4/mmm cell", "refractive index": "a mean over directions, with 1.78 along a and 1.86 along c of the calculated I4/mmm cell"}, "vCPU_hours": 1.1, "longest_run": "Our DFT code, HSE06+D3 DFPT Γ-point phonons with their ground state (3 atoms, 7×7×7 k-mesh): 2.9 min on 16 vCPUs (Intel Xeon)"}, {"method": "HSEsol", "program": "our DFT code", "structure_from": "HSEsol", "calculation": "the dielectric response", "qualified_as": {"refractive index": "of the electrons alone, at long wavelengths", "birefringence": "of the electrons alone, at long wavelengths; in size"}, "values": {"static permittivity": 14.0, "electronic permittivity": 3.31, "refractive index": 1.82, "birefringence": 0.0739}, "details": {"static permittivity": "a mean over directions, with 14.5 along a and 12.8 along c of the calculated I4/mmm cell", "electronic permittivity": "a mean over directions, with 3.22 along a and 3.49 along c of the calculated I4/mmm cell", "refractive index": "a mean over directions, with 1.79 along a and 1.87 along c of the calculated I4/mmm cell"}, "vCPU_hours": 1.2, "longest_run": "Our DFT code, HSEsol DFPT permittivity and Born charges with their ground state (3 atoms, 5×5×5 k-mesh, 6×6×6 k-mesh for the field's response in a reduced basis, 4×4×4 k-mesh for the exact exchange in that response): 3.6 min on 16 vCPUs (AMD EPYC)"}, {"method": "PBE0", "program": "our DFT code", "structure_from": "PBE0", "calculation": "the dielectric response", "qualified_as": {"refractive index": "of the electrons alone, at long wavelengths", "birefringence": "of the electrons alone, at long wavelengths; in size"}, "values": {"static permittivity": 15.2, "electronic permittivity": 3.21, "refractive index": 1.79, "birefringence": 0.0633}, "details": {"static permittivity": "a mean over directions, with 15.7 along a and 14.3 along c of the calculated I4/mmm cell", "electronic permittivity": "a mean over directions, with 3.13 along a and 3.36 along c of the calculated I4/mmm cell", "refractive index": "a mean over directions, with 1.77 along a and 1.83 along c of the calculated I4/mmm cell"}, "vCPU_hours": 0.4, "longest_run": "Our DFT code, PBE0 DFPT Γ-point phonons with their ground state (3 atoms, 7×7×7 k-mesh): 60 s on 16 vCPUs (AMD EPYC)"}, {"method": "r²SCAN0", "program": "our DFT code", "structure_from": "r²SCAN0", "calculation": "the dielectric response", "qualified_as": {"refractive index": "of the electrons alone, at long wavelengths", "birefringence": "of the electrons alone, at long wavelengths; in size"}, "values": {"static permittivity": 12.8, "electronic permittivity": 3.12, "refractive index": 1.77, "birefringence": 0.0774}, "details": {"static permittivity": "a mean over directions, with 13.2 along a and 11.8 along c of the calculated I4/mmm cell", "electronic permittivity": "a mean over directions, with 3.03 along a and 3.31 along c of the calculated I4/mmm cell", "refractive index": "a mean over directions, with 1.74 along a and 1.82 along c of the calculated I4/mmm cell"}, "vCPU_hours": 1.1, "longest_run": "Our DFT code, r²SCAN0 DFPT Γ-point phonons with their ground state (3 atoms, 7×7×7 k-mesh): 2.4 min on 16 vCPUs (Intel Xeon)"}, {"method": "r²SCANh", "program": "our DFT code", "structure_from": "r²SCANh", "calculation": "the dielectric response", "qualified_as": {"refractive index": "of the electrons alone, at long wavelengths", "birefringence": "of the electrons alone, at long wavelengths; in size"}, "values": {"static permittivity": 13.4, "electronic permittivity": 3.25, "refractive index": 1.8, "birefringence": 0.0716}, "details": {"static permittivity": "a mean over directions, with 13.9 along a and 12.5 along c of the calculated I4/mmm cell", "electronic permittivity": "a mean over directions, with 3.16 along a and 3.42 along c of the calculated I4/mmm cell", "refractive index": "a mean over directions, with 1.78 along a and 1.85 along c of the calculated I4/mmm cell"}, "vCPU_hours": 0.61, "longest_run": "Our DFT code, r²SCANh DFPT Γ-point phonons with their ground state (3 atoms, 7×7×7 k-mesh): 1.7 min on 16 vCPUs (AMD EPYC)"}]}}